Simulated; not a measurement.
{"film": "amorphous In–Ga oxide (In:Ga = 3:1)", "defect": "one H in an oxygen vacancy", "method": "Plane-wave PAW DFT in VASP 6.6.1, with the potentials In_d, Ga_d_GW, Zn, O and H, at 450 eV, in a periodic amorphous cell of about 72 metal atoms, made self-consistent at the one k-point (¼, ¼, ¼). Each run begins with a rough one in PBEsol, which in a charged cell gives a BRMIX warning, as it starts from neutral atoms. Every run is a single point at a structure that r²SCAN relaxed in our DFT code, in a cell that a learned potential had quenched. A defect's structure is a minimum from a search about one site. It needn't be the lowest there, nor its charge the stable one. The cell has one defect for about 100 O, and a uniform background cancels any charge. Its O are matched to the perfect film's by the least movement, which also names any vacant site, and a distance from the defect is from the nearest of that site and its H. r²SCAN and LAK are meta-GGAs, and HSE06 is a screened hybrid. A quadrupole coupling, as NMR sees it, is C_Q = eQV_zz/h, where V_zz is the largest principal value in size of the electric field gradient at the nucleus, with the atoms at rest and no spin. η is that tensor's asymmetry, from 0 to 1, and near 1 the sign of C_Q means little. Q is 2.85783 for ²H, −25.58 for ¹⁷O, 772 for ¹¹⁵In, 107 for ⁷¹Ga and 122 for ⁶⁷Zn, in mb (Pyykkö, Mol. Phys. 116, 1328, 2018), the last good to 8%. The cores are frozen, so their polarisation is left out. The atoms described are any H, any hydroxyl's O, the nearest metal to any H on metal and, where electrons are trapped, the nearby metal or pair of metals whose spheres gain most s electrons in r²SCAN. Beside an H, those must also match the metals that hold the electrons in our DFT code. If that leaves no O or no metal, the most changed one is added, which is that within 4 Å whose 1s level the defect moves most, up or down. In, Ga and Zn count as bonded to O within 2.65, 2.35 and 2.5 Å, and to H within 2.45, 2.2 and 2.25, and H to O within 1.3.", "film's_making": "The film is modelled by 8 cubic, periodic and stoichiometric cells of 180 atoms, with no surface and no hydrogen of their own. A learned potential cooled each from a melt, at 10 K/ps from 1,900 to 700 K, at no pressure. r²SCAN relaxed the cells to zero pressure, though a cube keeps a shear stress of about 1 GPa, and aged them: it put a vacancy (neutral, and +2) or a proton at each O, or a hydride beside each metal atom, relaxed, undid that and relaxed again, and kept any form that was over 0.04 eV lower with no O–O or metal–metal bond. A wider search can still find lower ones. A sputtered or ALD film isn't made so, and its structure may differ.", "known_errors": "Against PySCF's r²SCAN with all electrons in 11 small molecules, the gradients at In, Ga and Zn were on average 10 to 12% too small with the usual potentials, and 2 to 4% with semicore ones, which free the next s and p shells. With either they were about 4% too small at O, and 3% too large at H. In four cells of amorphous InGaZnO₄, semicore potentials raised In's by 10%, Ga's by 9% and Zn's by 4%. No value here is corrected for that. In five defects' cells with the usual potentials, a cutoff of 600 eV or four k-points moved an element's in r²SCAN by under 1% on average. No larger cell was tried, and no second code has repeated a film.", "lab_check": "Against seven measured couplings of Zn, Ga and O in crystalline oxides and hydroxides, r²SCAN's median miss was 20%, which misses our bar of 15%, LAK's 20% and HSE06's 18%. r²SCAN's were 20 to 26% too small at three Ga, 43% at the one Zn, and up to 17% too large at three O. With semicore potentials, which we tried afterwards, its median miss was 18%. We found none at In or H, or in a film.", "series": "Quadrupole couplings: single H atoms in oxygen vacancies in amorphous In–Ga oxide (In:Ga = 3:1)", "cell": {"name": "cell 7, site 156", "atoms_with_no_defect": "In54 Ga18 O108", "side_Å": 13.26, "film's_density_g/cm³": 6.51}, "charge": "+1", "hydrogen_is": "H on metal", "metals_about_the_vacant_site_in_the_perfect_film": "In4", "atoms_within_4_Å_of_the_defect_or_described_below,_by_their_numbers_in_this_cell,_xyz_in_Å": "the vacant site: -0.21 -0.21 0.09; H 179: 0.00 0.00 0.00; In 20: -0.30 -0.27 -1.80; In 49: 1.48 -1.46 0.92; In 14: 1.33 1.85 0.07; O 133: -0.15 -2.77 0.36; O 86: 1.40 1.01 -2.02; O 126: -2.24 -1.07 -1.43; O 165: 0.71 -0.69 2.63; O 154: -1.17 1.67 1.88; In 19: -2.44 -1.79 0.53; O 116: 2.79 0.32 0.39; O 160: -0.44 2.93 -0.57; O 110: 2.15 -1.90 -1.01; In 50: -1.22 0.03 3.21; O 131: -0.02 -2.06 -2.82; O 163: -2.45 -1.51 2.51; O 114: 1.64 2.33 2.15; O 138: -2.80 1.90 -1.21; In 4: 3.14 -0.08 -1.74; O 132: -0.98 1.14 -3.29; In 21: -2.79 2.47 0.76; In 1: 0.96 -3.55 -1.54; Ga 56: -1.46 2.83 -2.27", "nuclei": [{"nucleus": "²H of atom 179", "is": "an H on metal", "neighbours_(and_how_many_O_each_metal_has)": "In at 1.85 Å (4 O), In at 2.27 Å (5 O), In at 2.28 Å (5 O); nearest O at 2.65 and 2.78 Å", "C_Q_MHz": {"r²SCAN": 0.034, "LAK": 0.036, "HSE06": 0.035}, "η": {"r²SCAN": 0.32, "LAK": 0.32, "HSE06": 0.32}}, {"nucleus": "¹⁷O of atom 126", "is": "the most changed O within 4 Å", "neighbours_(and_how_many_O_each_metal_has)": "In at 2.10 Å (5 O), In at 2.13 Å (4 O), In at 2.19 Å (6 O), In at 2.27 Å (7 O)", "from_the_defect_Å": 2.68, "in_the_perfect_film": "In at 2.13 Å (6 O), In at 2.14 Å (5 O), In at 2.19 Å (6 O), In at 2.20 Å (7 O)", "moved_from_there_Å": 0.21, "in_the_perfect_film_in_r²SCAN": {"C_Q_MHz": 1.16, "η": 0.92}, "C_Q_MHz": {"r²SCAN": 0.93, "LAK": 0.87, "HSE06": 0.98}, "η": {"r²SCAN": 0.67, "LAK": 0.79, "HSE06": 0.59}}, {"nucleus": "¹¹⁵In of atom 20", "is": "the nearest metal to an H on metal", "neighbours": "O at 2.08, 2.13, 2.14 and 2.16 Å; H at 1.85 Å; nearest metal In at 3.26 Å", "from_the_defect_Å": 1.85, "in_the_perfect_film": "O at 2.06, 2.08, 2.11, 2.14 and 2.16 Å; nearest metal In at 3.24 Å", "moved_from_there_Å": 0.2, "in_the_perfect_film_in_r²SCAN": {"C_Q_MHz": 180, "η": 0.69}, "C_Q_MHz": {"r²SCAN": 205, "LAK": 204, "HSE06": 214}, "η": {"r²SCAN": 0.6, "LAK": 0.6, "HSE06": 0.61}}], "other_atoms_within_4_Å": {"columns": "the atom (and its neighbours), its distance from the defect in Å, C_Q in MHz in the perfect film in r²SCAN, the same here in r²SCAN, LAK and HSE06, and η here in r²SCAN", "rows": ["In 49 (5 O and 1 H, was 6 O) 2.26 142 -268 -268 -280 0.93", "In 14 (5 O and 1 H, was 7 O) 2.28 122 -127 -126 -134 0.87", "O 133 (In4) 2.58 -1.64 1.90 1.82 1.98 0.80", "O 86 (In4) 2.66 1.96 0.95 0.87 -1.06 0.96", "O 165 (In3) 2.74 4.38 4.95 4.52 5.21 0.12", "O 154 (In3, was In4) 2.77 3.48 4.34 4.03 4.59 0.42", "In 19 (5 O, was 6 O) 2.77 -345 -377 -374 -402 0.44", "O 116 (In4) 2.83 3.58 3.41 3.23 3.52 0.96", "O 160 (In2Ga, was In3Ga) 3.02 -3.21 -4.15 -4.02 -4.26 0.38", "O 110 (In4) 3.04 2.60 2.44 2.26 2.60 0.67", "In 50 (5 O) 3.29 186 143 140 149 0.40", "O 131 (In4) 3.46 2.42 2.60 2.45 2.71 0.23", "O 163 (In3) 3.55 6.30 6.53 6.13 6.78 0.37", "O 114 (In4) 3.57 2.75 -2.71 -2.57 -2.85 0.52", "O 138 (In2Ga) 3.58 5.16 5.54 5.14 5.80 0.18", "In 4 (6 O, was 5 O) 3.59 355 237 234 247 0.36", "O 132 (In2Ga2) 3.62 -2.32 -2.26 -2.18 -2.30 0.43", "In 21 (5 O, was 6 O) 3.77 -206 -182 -181 -192 0.49", "In 1 (6 O) 3.90 -196 -294 -294 -310 0.54", "Ga 56 (5 O) 3.91 21.3 22.5 22.8 23.1 0.36"]}, "run_times": ["r²SCAN ground state, with core levels and field gradients, in VASP, 2 runs (180 atoms): 654 to 865 s each on 16 vCPUs (AMD EPYC, Intel Xeon).", "LAK ground state, with core levels and field gradients, in VASP (180 atoms): 926 s on 16 vCPUs (AMD EPYC).", "HSE06 ground state, with core levels and field gradients, in VASP (180 atoms): 3,802 s on 16 vCPUs (AMD EPYC)."]}